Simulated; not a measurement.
{"formula": "Ba2MgOsO6", "space_group": "Fm-3m", "property": "relaxed structure and formation energy", "method": {"name": "r²SCAN", "program": "dft", "known_error": "On oxides and halides in our tests, it missed measured formation enthalpies by 0.07 eV per atom and volumes by 1% on average. Its competing phases and elements may have used any of our builds. Put on one zero, their energies agreed within 0.13 meV per atom in nine of ten, but about one magnetic run in fifty ended in another state."}, "notes": ["A learned potential took the relaxation's first steps, and DFT finished it. No distortion of lower symmetry was looked for, except any that an order of spins or orbitals brings, so the crystal may be unstable against one.", "The values with spin–orbit coupling rest on a further run, with no atom moved and the spins started along c. All the others leave it out.", "The hull is built from a list of measured and predicted phases of these elements, in the same method. Most of those were relaxed by a learned potential and then loosely by DFT, which in a few left the potential's cell as it was.", "In our tests the cohesive energies of 22 transition metals missed by 0.4 eV per atom on average, and a compound carries its elements' errors in proportion.", "The states at the Fermi level are averaged over about 0.1 eV.", "The formation energy is relative to bcc Ba, hcp Mg, hcp Os and O₂ molecules.", "Our list of phases has no other structure of this formula, so none was compared.", "The relaxed crystal is itself among the listed phases, one from the Materials Project.", "Without a U, r²SCAN can turn an insulating oxide or halide with moments into a metal.", "The magnetic orders were compared without spin–orbit coupling, which is strong on Os, and can change which is lowest.", "r²SCAN can give a metal moments that are too large, or that the real one lacks, and can choose the wrong order."], "caution": "Some of these results are doubtful; see the notes after them.", "structure": {"cell": {"a": 8.076}, "sites": [["Ba", "8c", 0.25, 0.25, 0.25], ["Mg", "4a", 0, 0, 0], ["Os", "4b", 0.5, 0.5, 0.5], ["O", "24e", 0.2608, 0, 0]], "relaxed_in": "r²SCAN", "before_relaxation": {"source": "a calculated one from the Materials Project", "space_group": "Fm-3m", "cell": {"a": 8.175}, "sites": [["Ba", "8c", 0.25, 0.25, 0.25], ["Mg", "4a", 0, 0, 0], ["Os", "4b", 0.5, 0.5, 0.5], ["O", "24e", 0.2607, 0, 0]]}}, "values": {"formation_energy_eV_per_atom": -2.46, "energy_above_hull_meV_per_atom": 0, "cohesive_energy_eV_per_atom": 5.56, "band_gap_eV": 0.0, "states_at_fermi_level_per_eV_per_atom": 0.47, "unenhanced_sommerfeld_coefficient_mJ_per_K2_per_mol_of_atoms": 1.12, "density_g_per_cm3": 7.38, "volume_Å3_per_atom": 13.17, "magnetic_order": "ferromagnetic", "kind_of_order_is_decided_in_this_method": true, "net_moment_μB_per_formula_unit": 2.0, "formation_energy_with_spin_orbit_eV_per_atom": -2.464, "band_gap_with_spin_orbit_eV": 0.0, "states_at_fermi_level_with_spin_orbit_per_eV_per_atom": 0.46, "dimensions_of_bonding": 3, "is_polar": false, "nearest_neighbours_Å": {"Os–O": 1.93, "Mg–O": 2.11, "Ba–O": 2.86}, "neighbours": {"Ba": "12 O at 2.86 Å [BaO₁₂ cuboctahedron]", "Mg": "6 O at 2.11 Å [MgO₆ octahedron]", "Os": "6 O at 1.93 Å [OsO₆ octahedron]", "O": "1 Os at 1.93 Å, 1 Mg at 2.11 Å and 4 Ba at 2.86 Å"}, "shortest_distances_of_other_pairs_Å": {"Ba–Mg": 3.5, "Ba–Os": 3.5}, "lowest_mixture_of_other_formulas": [{"formula": "Ba3MgOs2O9", "space_group": "P-3m1", "share_of_atoms": 0.375, "formation_energy_eV_per_atom": -2.347, "structure_is_from": "Alexandria"}, {"formula": "Ba11Os4O24", "space_group": "I4_1/a", "share_of_atoms": 0.325, "formation_energy_eV_per_atom": -2.364, "structure_is_from": "the Materials Project"}, {"formula": "MgO", "space_group": "Fm-3m", "share_of_atoms": 0.15, "formation_energy_eV_per_atom": -2.973, "structure_is_from": "the Materials Project"}, {"formula": "Ba2OsO6", "space_group": "P-3m1", "share_of_atoms": 0.15, "formation_energy_eV_per_atom": -2.123, "structure_is_from": "our own calculations"}], "energy_above_that_mixture_meV_per_atom": -47}, "notes_on_the_results": {"notes": ["Through its 12 O, Ba shares faces with 6 Ba, 4 Mg and 4 Os, and corners with 12 Ba. Through its 6 O, Mg shares faces with 8 Ba, and corners with 6 Os. Through its 6 O, Os shares faces with 8 Ba, and corners with 6 Mg.", "The Os ions lie on a symmetry axis and, by a rough count from the net moment, may have their d level partly filled. Uniform strains that split it led to no clearly lower state, but no run started from a Jahn–Teller distortion that alternates from ion to ion. So r²SCAN could have missed a gap that needs such a distortion, or an order of the orbitals or charges."]}, "run_times": {"relaxation_and_ground_state": ["The learned potential PET-MAD, first guess at the structure, which DFT may not use (10 atoms): 10 s on 4 vCPUs (Intel Xeon).", "r²SCAN single point, 13 runs: from 8 s (10 atoms, 5×5×5 k-mesh, spin-polarised, light settings) to 21 s (10 atoms, 1,024 k-points, spin-polarised) on 4 vCPUs (Intel Xeon), summing to 3.1 min.", "r²SCAN single point, 3 runs (spin-polarised): from 17 s (40 atoms, 64 k-points, light settings) to 61 s (40 atoms, 256 k-points) on 16 vCPUs (Intel Xeon), summing to 1.7 min.", "r²SCAN relaxation, 2 runs (spin-polarised): 7 s (10 atoms, 7×7×7 k-mesh, 5 steps) and 32 s (20 atoms, 196 k-points, 4 steps) on 16 vCPUs (Intel Xeon).", "r²SCAN single point with band energies (10 atoms, 1,024 k-points, bands at 72 k-points, spin-polarised): 15 s on 16 vCPUs (Intel Xeon).", "r²SCAN single point with band energies (10 atoms, 1,024 k-points, bands at 5 k-points, spin-polarised): 24 s on 4 vCPUs (Intel Xeon).", "r²SCAN single point with density of states (10 atoms, 5×5×5 k-mesh, 10×10×10 k-mesh for the density of states, spin-polarised): 21 s on 4 vCPUs (Intel Xeon).", "r²SCAN+SOC single point with density of states (10 atoms, 5×5×5 k-mesh, 10×10×10 k-mesh for the density of states): 29 s on 16 vCPUs (Intel Xeon).", "Together these used 65 vCPU-minutes."]}}